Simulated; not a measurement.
{"formula": "InCrF3", "space_group": "C2/m", "property": "magnetocrystalline anisotropy and orbital moments", "method": {"name": "r²SCAN with spin–orbit coupling, in the projected form, by second variation", "program": "dft", "known_error": "Our tests hardly cover such a crystal, and so don't give its error. r²SCAN has no unique form for spins that can tilt. On 60 random magnets with small cells, in the DFT code but with older PAW data and coarser k-meshes, the spin–orbit part in its multicollinear form, which we trust less, differed from the projected form's by a median of 21%, and had the other sign for 6. In the projected form, second variation came within 10% of self-consistent runs for 56 of the 58 of those that had both."}, "notes": ["These values belong to the calculated collinear order, which may well not be the real one, and another order would have others.", "Spin–orbit coupling is added to the collinear state by second variation. In r²SCAN the spin moments within atomic spheres are Cr ±3.16 μB. This calculation leaves out the U, so its moments and gap differ from the ground state's. Without spin–orbit coupling, and on a rough k-mesh, the gap is about 0.9 eV.", "None of the insulators with first-row d³ or high-spin d⁵ ions that we set against measurement had a measured anisotropy over 0.3 meV per magnetic atom. Where the calculated one was larger, PBE and r²SCAN have differed by as much as a factor of two or three.", "The anisotropy is for 0 K, and includes the dipolar energy. We haven't tested the orbital moments against measurements.", "The remaining notes are on the crystal's structure and ground state.", "In our tests on five chlorides and bromides, the gap in r²SCAN with a U was up to 1.5 eV too narrow. We have tested no fluoride, whose gap may be several eV too narrow.", "r²SCAN+U+rVV10 can choose the wrong magnetic order, or give one to a crystal that really has none."], "caution": "Some of these results are doubtful; see the notes after them.", "values": {"anisotropy_constant_MJ_per_m3": 0.7, "anisotropy_energy_meV_per_magnetic_atom": 0.34, "easy_axis": "[0.35 0 1]", "hard_axis": "[1 0 −0.59]", "direction_is_clear_of_the_known_error": null, "orbital_moments_μB": {"spins along [0.35 0 1]": {"Cr": -0.036}, "spins along b": {"Cr": -0.011}}}, "structure": {"cell": {"a": 15.619, "b": 3.161, "c": 7.509, "beta": 124.18}, "sites": [["In", "4i", 0.1348, 0, 0.3448], ["Cr", "4i", 0.3761, 0, 0.1806], ["F", "4i", 0.0578, 0, 0.8713], ["F", "4i", 0.2041, 0, 0.8146], ["F", "4i", 0.4264, 0, 0.5341]], "relaxed_in": "r²SCAN+U+rVV10 (U = 1 eV on Cr)", "starting_structure": "a calculated one from the Alexandria database"}, "ground_state": {"method": "r²SCAN+U+rVV10", "program": "dft", "energy_above_hull_meV_per_atom": 174, "magnetic_order": "antiferromagnetic"}, "notes_on_the_results": {"notes": ["In the calculated order, spins are parallel out to 3.66 Å, and opposed in all of the Cr–Cr pairs at 4.14 Å and in all at 5.21 Å. The real crystal's pattern can be another.", "These values may be far off, even in sign, since it is an insulator whose Cr has 4 of one spin's d orbitals, and none of the other's, over 80% full.", "The easiest direction comes out as [0.35 0 1]. Spins along b cost 0.336 meV per magnetic atom more, and along [1 0 −0.59], the hardest, 0.384. The barrier between the first two is K = 0.70 MJ/m³. In our tests on insulators semilocal functionals have missed by as much as this K, so which direction is easiest is in some doubt.", "In meV per magnetic atom, the energy along b less that along [0.35 0 1] is made of +0.46 from spin–orbit coupling in second variation and −0.12 from the dipolar fields between the atoms (without a sample's shape). Half the change in each element's spin–orbit energy is In +0.01, Cr +0.46, F −0.01. That splits what two elements cause together equally between them, and would add up to the first part if second order were exact.", "Orbital moments are means over a site's atoms, projected on orthogonalised (Löwdin) atomic orbitals, in second variation, and positive where parallel to the atom's spin.", "The dipolar part is summed over the spin density of the run without spin–orbit coupling. It leaves out each atom's field on itself, taking an atom to be all the points that lie nearest to it. With touching spheres as the atoms, it would be −0.09 meV per magnetic atom, in place of −0.12.", "In its projected form, r²SCAN sees the spin density only along the direction that is being tested, so a tilt of the spins away from that direction has no exchange field.", "The finest k-mesh has 432 points, with a smearing of 0.05 eV. The directions are compared by their free energies at that smearing. The PAW data and the cutoff, of 627 eV, are the defaults of the DFT code.", "The remaining notes are on the crystal's structure and ground state.", "The crystal's relaxation moved far from the starting structure."]}, "run_times": {"this_property": ["r²SCAN single point, 2 runs (20 atoms, spin-polarised): 45 s (48 k-points) and 49 s (54 k-points) on 4 vCPUs (Intel Xeon).", "NumPy and SciPy, dipolar sum over the spin density: 25 s on 4 vCPUs (Intel Xeon).", "r²SCAN single point with force-theorem magnetic anisotropy, continued from the converged state, 2 runs (20 atoms, 54 k-points, spin-polarised): 3.3 min and 11 min (432-point k-mesh for the non-self-consistent bands) on 4 vCPUs (Intel Xeon).", "Together these used 65 vCPU-minutes."]}}